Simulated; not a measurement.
{"formula": "K4Nb6O17", "space_group": "Pnma", "property": "relaxed structure and ground state", "method": {"name": "r²SCAN+D4", "program": "dft", "in_general": "The crystal is relaxed with density functional theory in a plane-wave PAW code, using r²SCAN+D4, with spin. That is r²SCAN, a meta-GGA functional, with the D4 correction for dispersion forces. DFT starts from a learned potential's guess (PET-MAD or PET-OMat) where that lies near the starting structure, and from the starting structure too where the guess goes far. A few collinear magnetic orders are tried wherever a moment survives, and the relaxation keeps the starting symmetry unless such an order lowers it. All this is at 0 K, for perfectly ordered crystals, without zero-point energy, spin–orbit coupling or a Hubbard U. D4 adds an attraction between pairs of atoms, whose strength goes by their elements, their numbers of neighbours and their estimated charges, and a term for triples. For many elements the pairs' strength can change abruptly with the number of neighbours, which put steps of up to 40 meV per atom in the energies of their measured crystals as we scaled the cells. Such steps turned up with Be, Na, Mg, K, Ca, Cr, Mn, Fe, Co, Ni, Rb, Sr, Tc, Ru, Pd, In, Sn, Cs, Ba, Eu, Re, Os, Tl and Pb, though seldom with some of them. Smaller ones, of up to about 7 meV per atom, also turned up with some of the other elements, most often Mo and W."}, "notes": ["The dispersion term of r²SCAN+D4 can change abruptly with an atom's number of neighbours. As we scaled measured crystals' cells, this put steps of up to 12 meV per atom in the energies of some with K. We didn't check this crystal or its elements' references for such a step. One could make its cell and energy wrong."], "values": {"volume_Å3_per_atom": 15.44, "density_g_per_cm3": 3.93, "formation_energy_eV_per_atom": -2.837, "band_gap_eV": 3.32, "least_direct_gap_eV": 3.32, "magnetic_order": "none"}, "structure": {"cell": {"a": 32.919, "b": 7.817, "c": 6.48}, "sites": [["K", "4c", 0.0197, 0.25, 0.2192], ["K", "4c", 0.0842, 0.25, 0.6644], ["K", "4c", 0.2174, 0.25, 0.3504], ["K", "4c", 0.2806, 0.25, 0.8481], ["Nb", "4c", 0.4051, 0.25, 0.3588], ["Nb", "4c", 0.4518, 0.25, 0.8157], ["Nb", "8d", 0.1258, 0.0069, 0.2359], ["Nb", "8d", 0.1751, 0.0023, 0.7926], ["O", "4c", 0.0043, 0.25, 0.627], ["O", "4c", 0.1198, 0.25, 0.212], ["O", "4c", 0.1698, 0.25, 0.7753], ["O", "4c", 0.3422, 0.25, 0.2829], ["O", "4c", 0.3806, 0.25, 0.6963], ["O", "4c", 0.4297, 0.25, 0.1067], ["O", "4c", 0.4549, 0.25, 0.5117], ["O", "8d", 0.0678, 0.5117, 0.3073], ["O", "8d", 0.1086, 0.5122, 0.9106], ["O", "8d", 0.1488, 0.0038, 0.4963], ["O", "8d", 0.1796, 0.5024, 0.0913], ["O", "8d", 0.226, 0.5242, 0.7079]], "relaxed_in": "r²SCAN+D4", "starting_structure": "a measured one from the Crystallography Open Database", "before_relaxation": {"space_group": "Pna2_1", "cell": {"a": 33.21, "b": 6.46, "c": 7.83}, "sites": [["K", "4a", 0.0214, 0.2052, 0], ["K", "4a", 0.0819, 0.6661, 0.0043], ["K", "4a", 0.2177, 0.3547, 0.0033], ["K", "4a", 0.2209, 0.3489, 0.5058], ["Nb", "4a", 0.0499, 0.3198, 0.4928], ["Nb", "4a", 0.0954, 0.8631, 0.4925], ["Nb", "4a", 0.1252, 0.2442, 0.7553], ["Nb", "4a", 0.1272, 0.2325, 0.2395], ["Nb", "4a", 0.1741, 0.7941, 0.2464], ["Nb", "4a", 0.1741, 0.7983, 0.7542], ["O", "4a", 0.004, 0.6252, 0.9784], ["O", "4a", 0.0426, 0.017, 0.5188], ["O", "4a", 0.0683, 0.29, 0.24], ["O", "4a", 0.068, 0.3289, 0.7314], ["O", "4a", 0.0737, 0.6126, 0.4762], ["O", "4a", 0.1026, 0.9271, 0.2657], ["O", "4a", 0.1099, 0.9082, 0.7353], ["O", "4a", 0.1169, 0.2186, 0.9975], ["O", "4a", 0.1209, 0.1888, 0.4943], ["O", "4a", 0.1445, 0.5024, 0.7411], ["O", "4a", 0.1536, 0.4838, 0.2353], ["O", "4a", 0.1561, 0.777, 0.5152], ["O", "4a", 0.1676, 0.7673, 0.0042], ["O", "4a", 0.1783, 0.0952, 0.7489], ["O", "4a", 0.1902, 0.0843, 0.2451], ["O", "4a", 0.2219, 0.7217, 0.7111], ["O", "4a", 0.2279, 0.7214, 0.268]]}}, "measured": ["The calculation began from the structure of COD 1001842 (Gasperin and Bihan, Journal of Solid State Chemistry, 1982, doi:10.1016/0022-4596(82)90251-1)."], "notes_on_the_results": {"notes": ["Relaxed K₄Nb₆O₁₇: space group Pnma, 108 atoms in the primitive cell, 15.44 Å³ per atom, 3.93 g/cm³", "The crystal began in space group Pna2_1 with 108 atoms in the primitive cell, and ended within 0.03 Å of this higher symmetry.", "Neighbours: K1 has 5 O (4 at 2.60 to 2.69 and 1 at 3.17 Å) [1 more O at 3.30 Å]. K2 has 9 O at 2.64 to 3.16 Å [1 more O at 3.74 Å]. K3 has 9 O at 2.73 to 3.17 Å [1 more O at 3.34 Å]. K4 has 8 O at 2.87 to 3.20 Å [2 more O at 3.44 to 3.47 Å]. Nb1 and Nb3 have 6 O at 1.82 to 2.33 Å [NbO₆ octahedron, uneven bonds, angles 76 to 105°]. Nb2 has 6 O (5 at 1.77 to 2.02 and 1 at 2.47 Å) [NbO₆ octahedron, uneven bonds, angles 71 to 109°]. Nb4 has 6 O at 1.77 to 2.32 Å [NbO₆ octahedron, uneven bonds, angles 73 to 104°]. O1 has 1 Nb at 1.77 Å and 2 K at 2.64 and 2.69 Å. O2 and O6 have 2 Nb at 1.82 to 2.02 Å (165 to 175° apart) and 1 K at 3.16 to 3.17 Å. O3 has 2 Nb at 1.95 Å (168° apart) and 2 K at 2.91 and 3.17 Å. O4 has 3 Nb (2 at 2.05 and 1 at 2.13 Å). O5 has 4 Nb (2 at 2.04, 1 at 2.33 and 1 at 2.47 Å, the nearest two 161° apart). O7 has 2 Nb at 1.92 and 1.97 Å (118° apart) and 1 K at 2.60 Å. O8 has 2 Nb at 1.97 Å (113° apart) and 2 K at 2.65 and 3.14 Å. O9 has 3 Nb (1 at 1.94, 1 at 2.19 and 1 at 2.32 Å) and 1 K at 2.72 Å. O10 has 2 Nb at 1.85 and 2.11 Å (180° apart) and 3 K (1 at 3.07, 1 at 3.11 and 1 at 3.20 Å). O11 has 2 Nb at 1.94 and 2.00 Å (114° apart) and 2 K at 2.87 Å. O12 has 1 Nb at 1.77 Å and 4 K at 2.73 to 3.17 Å. The shortest Nb–Nb distance is 3.29 Å, K–K 3.58 Å and K–Nb 3.63 Å.", "DFT ends in this structure both from the starting structure and from a learned potential's guess.", "Formation energy: −2.837 eV per atom, from bcc K (space group Im-3m), bcc Nb (space group Im-3m) and O₂ molecules.", "Magnetism: no moments survive from a start with parallel spins.", "Band gap (r²SCAN+D4): 3.32 eV, direct, at Γ. The valence bands are as high at a point near k = (0.27, 0, 0.24), to within 0.01 eV. Here k is in the reciprocal axes of the conventional cell."]}, "run_times": {"this_calculation": ["The learned potential PET-MAD, first guess at the structure, which DFT may not use (108 atoms): 39 s on 4 vCPUs (AMD EPYC).", "r²SCAN+D4 single point, 2 runs (108 atoms, 12 k-points, spin-polarised): 2.3 to 3.4 min each on 16 vCPUs.", "r²SCAN+D4 relaxation, 3 runs (108 atoms): from 1.9 min (9 k-points, 9 steps) to 2.9 min (24 k-points, 2 steps) on 16 vCPUs, summing to 6.9 min.", "r²SCAN+D4 single point with band energies, 2 runs (108 atoms, 12 k-points): 1.9 min (bands at 26 k-points) and 4.2 min (bands at 17 k-points) on 16 vCPUs.", "Together these used 5.0 vCPU-hours."]}}